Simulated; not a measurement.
{"formula": "BaCrS2", "space_group": "P4/nmm", "property": "relaxed structure and formation energy", "method": {"name": "r²SCAN", "program": "dft", "known_error": "On magnetic metals in our tests, it missed measured formation enthalpies by 0.08 eV per atom and volumes by 2% on average. Its competing phases and elements may have used one too. Put on one zero, their energies agreed within 0.13 meV per atom in nine of ten, but about one magnetic run in fifty ended in another state."}, "notes": ["The hull is built from a list of measured and predicted phases of these elements, in the same method. Most of those were relaxed by a learned potential and then loosely by DFT, which in a few left the potential's cell as it was.", "In our tests the cohesive energies of 22 transition metals missed by 0.4 eV per atom on average, and a compound carries its elements' errors in proportion.", "A label such as S1 counts that element's sites, in the structure's order.", "The formation energy is relative to bcc Ba, antiferromagnetic bcc Cr and orthorhombic S₈.", "Our list of phases has no other structure of this formula, so none was compared.", "The relaxed crystal is itself among the listed phases, one from the Materials Project.", "r²SCAN can give a metal moments that are too large, or that the real one lacks, and can choose the wrong order.", "r²SCAN puts the magnetic metals Cr, Fe and Co too low in energy beside many of their compounds, so this crystal's energy above the hull may be too high."], "caution": "Some of these results are doubtful; see the notes after them.", "structure": {"origin_choice": 2, "cell": {"a": 4.615, "c": 9.147}, "sites": [["Ba", "2c", 0.25, 0.25, 0.3114], ["Cr", "2c", 0.25, 0.25, 0.9158], ["S", "2a", 0.75, 0.25, 0], ["S", "2c", 0.25, 0.25, 0.6512]], "relaxed_in": "r²SCAN", "before_relaxation": {"source": "a measured one from the Crystallography Open Database", "space_group": "Pmmn", "origin_choice": 2, "cell": {"a": 4.261, "b": 4.794, "c": 9.443}, "sites": [["Ba", "2a", 0.25, 0.25, 0.1775], ["Cr", "2a", 0.25, 0.25, 0.5906], ["S", "2a", 0.25, 0.25, 0.8473], ["S", "2b", 0.25, 0.75, 0.5557]]}}, "values": {"formation_energy_eV_per_atom": -1.657, "energy_above_hull_meV_per_atom": 14, "cohesive_energy_eV_per_atom": 4.52, "band_gap_eV": 0.0, "states_at_fermi_level_per_eV_per_atom": 0.09, "unenhanced_sommerfeld_coefficient_mJ_per_K2_per_mol_of_atoms": 0.21, "density_g_per_cm3": 4.32, "volume_Å3_per_atom": 24.35, "magnetic_order": "antiferromagnetic", "kind_of_order_is_decided_in_this_method": false, "net_moment_μB_per_formula_unit": 0.0, "dimensions_of_bonding": 3, "is_polar": false, "nearest_neighbours_Å": {"Cr–S": 2.42, "Ba–S": 3.11}, "neighbours": {"Ba": "9 S (1 at 3.11, 4 at 3.28 and 4 at 3.67 Å) and 1 Cr at 3.62 Å", "Cr": "5 S (1 at 2.42 and 4 at 2.43 Å) [CrS₅ square pyramid]", "S1": "4 Cr at 2.43 Å and 4 Ba at 3.67 Å", "S2": "1 Cr at 2.42 Å and 5 Ba (1 at 3.11 and 4 at 3.28 Å)"}, "shortest_distances_of_other_pairs_Å": {"Cr–Cr": 3.61}, "lowest_mixture_of_other_formulas": [{"formula": "BaCr2S4", "space_group": "Pmmn", "share_of_atoms": 0.583, "formation_energy_eV_per_atom": -1.477, "structure_is_by_analogy": true}, {"formula": "BaS", "space_group": "Fm-3m", "share_of_atoms": 0.333, "formation_energy_eV_per_atom": -2.428, "structure_is_from": "the Materials Project"}, {"formula": "Cr", "share_of_atoms": 0.083}], "energy_above_that_mixture_meV_per_atom": 14}, "measured": ["The calculation began from the structure of COD 4321901 (Inorganic Chemistry, 1999, doi:10.1021/ic980609p)."], "notes_on_the_results": {"notes": ["DFT reaches this structure both by itself and after a learned potential has taken the relaxation's first steps. No distortion of lower symmetry was looked for, except any that an order of spins or orbitals brings, so the crystal may be unstable against one.", "The states at the Fermi level are averaged over about 0.1 eV. Its bands overlap so little that this average may be what gives it most of them, so they and the Sommerfeld coefficient are only rough.", "The crystal's relaxation began in space group Pmmn with 8 atoms in the primitive cell, and ended within 0.03 Å of the higher symmetry of space group P4/nmm.", "Through its 9 S, Ba shares faces with 4 Ba and 5 Cr, edges with 8 Ba, and corners with 4 Ba and 5 Cr. Through its 5 S, Cr shares faces with 5 Ba, edges with 4 Cr, and corners with 5 Ba and 4 Cr (Cr–S–Cr 143°).", "The magnetic order is undecided, since the lowest states are too close to rank with confidence.", "The Cr ions lie on a symmetry axis and, by a rough count from the net moment, may have their d level partly filled, and no run started from a Jahn–Teller distortion that alternates from ion to ion. So r²SCAN could have missed a gap that needs such a distortion, or an order of the orbitals or charges.", "It has no gap, as the valence and conduction bands overlap, by at least 0.06 eV.", "Its bands, in r²SCAN, touch or overlap only slightly, and that functional can close a real gap."]}, "run_times": {"relaxation_and_ground_state": ["The learned potential PET-OMat, first guess at the structure, which DFT may not use (8 atoms): 11 s on 4 vCPUs (Intel Xeon).", "r²SCAN single point, 19 runs (spin-polarised): from 5 s (8 atoms, 288 k-points, light settings) to 54 s (16 atoms, 140 k-points, light settings) on 4 vCPUs, summing to 7.2 min.", "r²SCAN relaxation, 2 runs (spin-polarised): 4 s (16 atoms, 63 k-points, 6 steps) and 5 s (8 atoms, 196 k-points, 7 steps) on one H100 GPU.", "r²SCAN relaxation, 3 runs (spin-polarised): from 5 s (8 atoms, 72 k-points, 3 steps) to 21 s (16 atoms, 98 k-points, 7 steps) on 16 vCPUs (AMD EPYC), summing to 34 s.", "r²SCAN relaxation (8 atoms, 80 k-points, spin-polarised, 8 steps): 33 s on 4 vCPUs (Intel Xeon 6975P-C).", "r²SCAN single point with band energies, 2 runs (16 atoms, 256 k-points, spin-polarised): 19 s (bands at 86 k-points) and 36 s (bands at 210 k-points) on 16 vCPUs (AMD EPYC).", "r²SCAN single point with band energies, 2 runs (16 atoms, 256 k-points, spin-polarised): 35 s (bands at 24 k-points) and 36 s (bands at 22 k-points) on 4 vCPUs (Intel Xeon 6975P-C).", "Together these used 60 vCPU-minutes and 9 s of an H100."]}}